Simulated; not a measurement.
{"property": "adsorption energy", "adsorbate": "CO2", "adsorbate_name": "carbon dioxide", "adsorbate_formula": "CO2", "surface": "W(110), with half a layer of O in threefold hollows (2×1)", "series": ["Adsorption of oxidants on W(110), with half a layer of O in threefold hollows (2×1), changing the oxidant", "Adsorption of CO2 on metals with adsorbed O, changing the metal, with its usual cover of O"], "definition": "The energy of the slab with one adsorbate, less those of the relaxed clean slab and the free adsorbate, so that a negative one means binding. It has no zero-point, thermal or spin–orbit term.", "method": "Plane-wave PAW DFT, with a dipole correction and Gaussian smearing of 0.2 eV, extrapolated to none. r²SCAN+rVV10 relaxed the slabs at a cutoff of 570 eV with a Γ-centred 3×3 mesh. rev-vdW-DF2 and vdW-DF2 each relaxed the lowest structure and its references again, with no search of its own (so a looser form may be lower in it) and with the slab scaled to its own lattice, at 510 eV (570 for vdW-DF2). The free adsorbate is in a box, at Γ with 0.01 eV of smearing. The DFT code's cutoffs are the middle of a smooth edge, and its single points have its search for lower electronic states. The slab's runs have no spin.", "slab": "The slab was cut from the bulk crystal, with 4 atomic layers. The lowest 2 are held at the bulk's places. Its cell has 64 W and 8 O, and one adsorbate on one side, which is 0.88 per nm².", "search": "The learned potential PET-MAD with D3 and another learned potential proposed poses from 208 starts and 24 further moves. DFT took a few steps in 10 trials, and went on to relax 5. The search was for the whole molecule, and didn't look for its reactions, whose products may lie much lower. Starts were put in contact, so a barrier may lie between the gas and a structure here.", "known_errors": "This sort of face wasn't checked against measurements. On others r²SCAN+rVV10 mostly bound small adsorbates too strongly, with mean errors of 23% for atoms, radicals and CO on bare metals, 31% for other molecules there and 41% on bare conducting compounds. Against the RPA on its own structures, on Cu, Ru, Mo and TiN, r²SCAN+rVV10 bound molecules more strongly by 0.42 eV on average (44%, in 38 cases), and atoms and radicals by 0.45 eV (12%, in 17). rev-vdW-DF2 did so by 21% and 13%. In 70 random cases, two searches that were at least as thorough as this one differed by over 0.05 eV in five (by up to 1.2 eV, or about 50%), and in a sixth only one of them found a minimum with the molecule whole. So a lower structure is missed in a few per cent or more. In 25 cases, 1.3 to 2 times the area moved the energy by 0.02 eV on average (1%), and 0.19 at most. On ten metallic faces two more held layers moved CO's and O's energies by 0.06 eV on average (2%), and by 0.13 at most.", "adsorption_energy_eV": {"r²SCAN+rVV10": -0.7, "rev-vdW-DF2": null, "vdW-DF2": null}, "why_null": {"rev-vdW-DF2": "It didn't keep this form in that functional. It is split into CO (bonded to the surface's W) and O (bonded to the surface's W). Within the adsorbate 1 C–O bond opened.", "vdW-DF2": "It didn't keep this form in that functional. It is split into CO (bonded to the surface's W) and O (bonded to the surface's W). Within the adsorbate 1 C–O bond opened."}, "log10_of_the_desorption_rate_per_s": {"about": "Only an estimate, which takes the binding energy for the barrier. Its prefactor of 1e16 per second is assumed, and could be off by two or three powers of ten. Each 0.1 eV of error in the energy is about another, and r²SCAN+rVV10 mostly binds too strongly, so the true rate is probably higher. A reaction may come first.", "150 °C": {"r²SCAN+rVV10": 8}, "300 °C": {"r²SCAN+rVV10": 10}}, "in_r²SCAN+rVV10": {"geometry": {"about": "A bond here is a distance within 0.4 Å of the sum of two covalent radii, or 0.3 Å with H.", "binding": "1 of its O is bonded to 2 W of the surface; its C is bonded to 1 W of the surface.", "bonds_to_the_surface": {"adsorbate O (which had bonds to 1 C) to surface W (which had 1 O among its neighbours)": {"ang": [2.07], "bond_index_ICOBI": [0.48]}, "adsorbate C (which had bonds to 2 O) to surface W (which had 1 O among its neighbours)": {"ang": [2.17], "bond_index_ICOBI": [0.58]}, "adsorbate O (which had bonds to 1 C) to surface W (which had 2 O among its neighbours)": {"ang": [2.13], "bond_index_ICOBI": [0.38]}}, "height_of_its_lowest_O_over_the_outermost_O_ang": 0.48, "its_most_changed_bonds_free_and_adsorbed_ang": {"C–O": [[1.16, 1.475], [1.16, 1.183]]}, "angles_free_and_adsorbed_deg": {"at its bonded C": [[180.0], [118.6]]}, "largest_move_in_the_slab_but_for_H_ang": {"O": 0.13}, "shortest_distance_to_its_periodic_images_ang": 9.3}, "parts_of_the_energy_eV": {"straining_the_slab": 0.25, "straining_the_adsorbate": 4.55, "joining_the_two_in_those_shapes": -5.5}, "rVV10's_term_within_the_whole_eV": -0.29, "bader_charges_e": {"net_on_the_adsorbate's_atoms": -1.06, "at_its_closest_bonds_before_and_after": {"adsorbate C (which had bonds to 2 O)": [2.34, 1.14], "surface W (which had 1 O among its neighbours)": [0.38, 0.76], "adsorbate O (which had bonds to 1 C)": [-1.17, -1.05], "surface W (which had 2 O among its neighbours)": [0.65, 0.91]}}, "dipole_of_the_free_adsorbate_debye": 0.0, "work_function_clean_and_covered_eV": [5.13, 5.79], "d_band_centre_of_the_clean_site_from_the_fermi_level_eV": {"W": -0.18}, "vibrations": {"about": "Harmonic and unscaled. The slab is fixed. Modes against the surface are rough, and those under 100 cm⁻¹ aren't listed.", "free_per_cm": [2416, 1361, 668, 668], "adsorbed_per_cm": [1795, 765, 512, 490, 376, 330, 200, 176], "change_of_zero_point_energy_on_adsorption_eV": -0.02}, "other_relaxed_structures": [{"binding": "Its C is bonded to 3 W of the surface; 1 of its O is bonded to 2 W of the surface; 1 of its O is bonded to 1 W of the surface.", "closest_bonds": ["adsorbate C (which had bonds to 2 O) to surface W (which had 2 O among its neighbours), 2.14 Å", "adsorbate O (which had bonds to 1 C) to surface W (which had 1 O among its neighbours), 2.18 Å"], "energy_from_the_same_zero_eV": -0.63}, {"binding": "Its C is bonded to 3 W of the surface; 2 of its O are each bonded to 1 W of the surface.", "closest_bonds": ["adsorbate C (which had bonds to 2 O) to surface W (which had 1 O among its neighbours), 2.23 Å", "adsorbate C (which had bonds to 2 O) to surface W (which had 1 O among its neighbours), 2.33 Å"], "energy_from_the_same_zero_eV": -0.47}, {"binding": "No atom of it is within bonding distance of the surface, and it has no ordinary hydrogen bond.", "energy_from_the_same_zero_eV": -0.3}], "structure": {"about": "In Å, from the slab's nearest atom, with z along the outward normal.", "cell_ang": [[10.951, 0.0, 0.0], [-3.65, 10.325, 0.0], [0.0, 0.0, 25.0]], "adsorbate": ["O -1.54 2.10 3.00", "C -1.35 1.76 1.89", "O -1.29 0.32 1.59"], "nearest_atoms_of_the_slab": ["W 0.00 0.00 0.00", "W -2.65 -0.06 0.00", "W -0.92 2.71 -0.02", "O 0.62 3.56 1.14", "O -3.14 -1.76 1.12", "O 1.47 0.92 1.13", "O -4.07 0.91 1.12", "W -3.55 2.55 -0.02", "W -1.72 -2.64 -0.04", "W 1.93 2.55 -0.03"]}}, "orbital_levels_from_the_vacuum_eV": {"about": "An empty level within 1.2 eV of the vacuum is left out.", "r²SCAN+rVV10": {"free_adsorbate": {"highest_filled": -9.39}}}, "runs_below": "They are those on the slab with its adsorbate, and any that ran out of memory. The references' had like inputs, and are left out with their warnings. The first steps were stopped after six on purpose, which the DFT code can call a failure.", "run_times": ["relaxations with a learned potential, and not DFT (75 atoms): 16 s on one shared H100.", "search for poses with the learned potential PET-MAD-S 1.6.0 and D3 (75 atoms): 535 s on 16 vCPUs (AMD EPYC).", "r²SCAN+rVV10 first steps from several poses in the DFT code, 3 runs (75 atoms): 1,431 to 3,827 s each on 8 vCPUs (AMD EPYC, Intel Xeon).", "r²SCAN+rVV10 relaxation, 4 runs (75 atoms): 248 to 760 s each on 8 vCPUs (AMD EPYC, Intel Xeon).", "r²SCAN+rVV10 forces at displaced structures, for vibrations, in the DFT code (75 atoms): 3,114 s on 8 vCPUs (Intel Xeon).", "run in the DFT code that needed more memory, 2 runs: 405 to 485 s each on 8 vCPUs (AMD EPYC).", "r²SCAN+rVV10 single point (75 atoms): 663 s on 16 vCPUs (Intel Xeon).", "r²SCAN+rVV10 single point, 3 runs (75 atoms): 326 to 1,508 s each on 8 vCPUs (AMD EPYC, Intel Xeon).", "rev-vdW-DF2 relaxation (75 atoms): 662 s on 8 vCPUs (AMD EPYC).", "rev-vdW-DF2 single point (75 atoms): 122 s on 8 vCPUs (Intel Xeon).", "vdW-DF2 relaxation (75 atoms): 1,010 s on 8 vCPUs (AMD EPYC).", "vdW-DF2 single point (75 atoms): 128 s on 8 vCPUs (AMD EPYC)."]}